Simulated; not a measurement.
{"formula": "Cr3GeC", "space_group": "Cmcm", "property": "electric field gradients and quadrupole couplings", "method": {"name": "r²SCAN", "program": "dft", "known_error": "In our tests on 74 crystals, none a known magnet or with a U, 83 quadrupole couplings lay typically 10% from the measured ones, but small ones can be far off, and in four salts with nearly degenerate d orbitals Fe's Mössbauer splittings were mostly 1.6 to 3 times too large."}, "notes": ["The gradients are for atoms at rest. Vzz is the tensor's principal value of largest size. A coupling is the size of eQVzz/h, for the isotope's tabulated quadrupole moment Q (Stone, IAEA, INDC(NDS)-0833, 2021). A site's number counts its element's sites in the structure's order.", "The gradients are those of the magnetic state, whose order, uneven filling of the orbitals or slight distortion can give a site a gradient or an asymmetry that the structure's symmetry forbids. Where it makes a site's atoms differ, the largest is given. An NQR line leaves out the hyperfine field of that order, which would split it.", "The remaining notes are on the crystal's structure and ground state.", "r²SCAN can give a metal moments that are too large, or that the real one lacks, and can choose the wrong order."], "caution": "Some of these results are doubtful; see the notes after them.", "structure": {"cell": {"a": 2.879, "b": 10.411, "c": 7.876}, "sites": [["Cr", "4c", 0, 0.0318, 0.25], ["Cr", "8f", 0, 0.3734, 0.0465], ["Ge", "4c", 0, 0.739, 0.25], ["C", "4a", 0, 0, 0]], "relaxed_in": "r²SCAN", "starting_structure": "a calculated one from the Materials Project"}, "values": {"sites": {"Cr1": {"Vzz_1e21_V_per_m2": -5.91, "asymmetry": 0.41, "Vzz_axis": "along c (towards a neighbouring C)", "isotope": "53Cr", "quadrupole_coupling_size_MHz": 21.4, "highest_NQR_line_MHz": 11.0}, "Cr2": {"Vzz_1e21_V_per_m2": -2.7, "asymmetry": 0.53, "Vzz_axis": "at 47° to its shortest bond (to C)", "isotope": "53Cr", "quadrupole_coupling_size_MHz": 9.79, "highest_NQR_line_MHz": 5.12}, "Ge": {"Vzz_1e21_V_per_m2": 10.5, "asymmetry": 0.03, "isotope": "73Ge", "quadrupole_coupling_size_MHz": 49.9, "highest_NQR_line_MHz": 8.32}, "C": {"Vzz_1e21_V_per_m2": 0.35, "asymmetry": 0.04}}}, "ground_state": {"method": "r²SCAN", "program": "dft", "energy_above_hull_meV_per_atom": 0, "magnetic_order": "antiferromagnetic"}, "notes_on_the_results": {"notes": ["By Löwdin's projections, Cr1's d orbitals hold 5.02 electrons, and dxy + dx²−y² − (dxz + dyz)/2 − dz² is +0.06, with z along the axis of Vzz; Cr2's d orbitals hold 5.12 electrons, and dxy + dx²−y² − (dxz + dyz)/2 − dz² is −0.06, with z along the axis of Vzz. These counts move charge from anions to cations, so they compare only between sites with like neighbours, and to about 0.03 electron. A positive imbalance makes Vzz more positive, but uneven p orbitals, which aren't counted, often outweigh it.", "At Ge and C, a coarser mesh of k-points may change the gradient by up to a quarter, or by 0.04 × 10²¹ V/m² where it is small."]}, "run_times": {"this_property": ["r²SCAN single point with electric field gradients, 2 runs (20 atoms, spin-polarised): 43 s (390 k-points) and 50 s (768 k-points) on 16 vCPUs.", "r²SCAN single point (20 atoms, 390 k-points, spin-polarised): 30 s on 16 vCPUs (AMD EPYC).", "Together these used 33 vCPU-minutes."]}}